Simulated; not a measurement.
{"material": "amorphous Zr₇₇Hf₂₃ oxynitride with 24% N", "family": "amorphous high-κ oxides", "design": {"base": "Zr", "second": "Hf", "second_percent": 23, "third": null, "third_percent": 0, "fourth": null, "fourth_percent": 0, "nitrogen": 24}, "nominal_atomic_percent": {"Hf": 8.26, "N": 15.38, "O": 48.72, "Zr": 27.64}, "method": "One cell of this glass, which learned potentials quenched from the melt and DFT then relaxed. One cell's values scatter about the glass's. Springs kept the hot anions from pairing. So fast a quench leaves more disorder than a real glass has, and the composition may really crystallise or unmix. VASP then calculated the cells in r²SCAN+rVV10 at one k-point, without spin. A cell counts as relaxed if no force is over 0.15 eV/Å. A learned potential proposes how the ions follow a strain or a field, and directions in which it slides are pinned. That can leave one cell's modulus a fifth too high. The moduli are Voigt's averages, an upper bound. Neighbours are counted within 1.32 times the cation's usual distance to its three nearest anions, and their means are over the cations. The mean bond length averages each kind of bond's median. The formation energy is from the elements' crystals and molecules, whose runs had their own cutoff and k-meshes, with no correction. The electrons' responses are plain r²SCAN's. The spectrum is of independent electrons on a finer mesh, with the empty bands raised by HSE06's shift. Tauc's line is fitted where α is 30,000 to 200,000 per cm, and no gap is given where it ends well below the cells' lowest transitions. The index is at 633 nm, from ε∞ in a finite field, with that spectrum's dispersion.", "check_against_measurements": {"summary": "Against measurements on dense films and bulk glasses of oxides and oxynitrides, this method's mean error, and its root-mean-square error in a change, were: density 1% low and 5% (45 cases); Young's modulus 18% low and 21% (29 cases); index 1% high and 3% (34 cases); dielectric constant κ 3% low and 37% (76 cases); Tauc gap 13% low and 23% (31 cases, and 1 with no value). Over amorphous materials of all sorts, they were 1% high and 2% for 50 bond lengths, and 1% high and 13% for 53 coordination numbers. No formation energy or thermal conductivity was compared.", "properties": {"density": {"bar": "met", "least_change_taken_as_resolved": "12%"}, "Young's modulus": {"bar": "missed, with an error in a change of 21% (23% among films), against a bar of 11% and 64% for predicting no change", "least_change_taken_as_resolved": "26%"}, "refractive index": {"bar": "missed, with an error in a change of 4.1% among films, against a bar of 3.5% and 19% for predicting no change", "least_change_taken_as_resolved": "7%"}, "dielectric constant κ": {"bar": "missed, with an error in a change of 37% (45% among films), against a bar of 15% and 90% for predicting no change", "least_change_taken_as_resolved": "57%"}, "Tauc gap": {"bar": "missed, with an error in a change of 23%, against a bar of 9% and 39% for predicting no change", "least_change_taken_as_resolved": "26%"}, "mean bond length": {"bar": "missed, with an error in a change of 2.7% among films, against a bar of 2% and 22% for predicting no change", "least_change_taken_as_resolved": "4%"}, "mean coordination number": {"bar": "missed, with an error in a change of 13% (15% among films), against a bar of 10% and 69% for predicting no change", "least_change_taken_as_resolved": "17%"}}}, "known_limit": "In the comparison with measurements, five of nine films with much La or Zr had a calculated κ of 1.6 to 1.8 times the measured one, though two of LaLuO₃ had a third too little. So a rise in κ that comes from adding either may not be real.", "atoms_in_the_cell": {"Hf": 9, "N": 16, "O": 50, "Zr": 28}, "density_g_per_cm3": 6.651, "youngs_modulus_gpa": 152.786, "mean_coordination": 6.216, "mean_bond_length_angstrom": 2.144, "formation_energy_ev_per_atom": -3.171, "static_dielectric_constant": 30.469, "refractive_index": 2.388, "tauc_gap_ev": 3.551, "bulk_modulus_gpa": 146.907, "shear_modulus_gpa": 57.583, "electronic_dielectric_constant": 5.401, "hse06_gap_between_levels_at_gamma_ev": 3.673, "failures": [], "structure_from_the_learned_potential": {"cubic_cell_side_angstrom": 10.927, "positions_angstrom": {"Hf": [[2.974, 0.232, 0.837], [7.304, 9.676, 8.246], [0.23, 1.691, 0.693], [0.94, 10.914, 3.956], [4.31, 7.289, 7.745], [7.111, 6.613, 9.55], [5.492, 1.529, 8.035], [5.411, 4.035, 9.731], [0.864, 8.05, 2.33]], "N": [[5.353, 5.618, 8.478], [2.609, 4.319, 3.722], [6.808, 2.5, 9.434], [8.101, 5.487, 8.002], [4.972, 4.395, 5.257], [2.776, 6.504, 6.27], [2.375, 7.404, 3.582], [1.964, 9.884, 2.165], [10.814, 6.599, 5.903], [6.475, 10.84, 6.767], [1.656, 0.579, 10.249], [10.513, 3.937, 7.722], [5.375, 9.941, 4.205], [4.457, 7.322, 0.764], [5.914, 8.243, 8.894], [6.756, 5.116, 0.068]], "O": [[3.375, 0.454, 8.096], [7.916, 4.684, 2.714], [2.691, 9.947, 4.754], [9.555, 0.477, 0.405], [4.497, 1.698, 1.007], [10.464, 3.983, 4.542], [5.517, 7.152, 5.985], [9.519, 5.76, 10.841], [1.013, 3.001, 10.271], [1.9, 5.105, 9.143], [9.976, 8.651, 1.291], [1.586, 1.722, 4.797], [8.15, 9.885, 3.96], [8.873, 2.02, 6.562], [5.169, 4.73, 2.544], [7.118, 1.616, 4.026], [8.74, 0.105, 8.852], [3.99, 4.442, 0.107], [0.204, 9.357, 9.297], [6.457, 3.212, 7.164], [7.758, 4.428, 5.18], [5.13, 7.353, 3.439], [7.099, 7.79, 0.428], [10.295, 0.377, 5.462], [4.067, 2.765, 8.831], [3.648, 9.802, 10.359], [0.105, 9.003, 4.007], [10.351, 3.405, 1.57], [7.67, 7.169, 3.125], [1.905, 4.932, 1.252], [7.247, 2.275, 1.357], [1.96, 1.943, 1.822], [4.716, 10.169, 1.672], [9.235, 3.022, 10.081], [4.476, 1.607, 6.132], [6.207, 10.859, 9.604], [8.019, 6.938, 5.638], [2.858, 7.622, 9.128], [8.865, 9.277, 6.827], [10.844, 6.556, 8.665], [4.624, 2.294, 3.447], [1.173, 7.343, 0.39], [7.214, 10.58, 1.242], [1.053, 9.362, 6.956], [0.596, 1.25, 7.657], [3.75, 9.131, 7.169], [10.493, 0.635, 2.651], [1.987, 3.469, 6.684], [10.624, 6.22, 2.9], [8.636, 8.046, 9.101]], "Zr": [[2.363, 9.693, 8.824], [2.864, 6.233, 10.772], [6.436, 5.277, 6.574], [10.795, 4.558, 9.698], [1.241, 5.372, 7.219], [0.676, 4.474, 2.824], [5.846, 0.85, 2.403], [10.892, 2.535, 6.047], [7.738, 1.041, 10.535], [6.709, 8.253, 4.503], [3.752, 9.005, 3.132], [9.045, 5.769, 4.233], [10.404, 10.49, 7.638], [6.159, 6.42, 1.694], [6.359, 3.629, 3.883], [10.328, 7.777, 10.327], [9.342, 7.098, 7.249], [1.388, 7.989, 5.474], [3.531, 3.487, 1.853], [4.377, 10.537, 5.903], [3.31, 2.953, 5.15], [8.375, 3.332, 8.079], [2.124, 2.03, 8.809], [5.464, 8.992, 10.884], [8.333, 4.015, 0.845], [8.037, 0.448, 5.404], [9.075, 10.211, 2.095], [3.779, 5.989, 4.453]]}}, "structure_relaxed_by_dft": {"cubic_cell_side_angstrom": 10.898, "positions_angstrom": {"Hf": [[2.974, 0.24, 0.816], [7.267, 9.643, 8.222], [0.234, 1.664, 0.685], [0.958, 10.878, 3.93], [4.294, 7.273, 7.725], [7.126, 6.574, 9.551], [5.455, 1.508, 8.028], [5.391, 4.024, 9.705], [0.839, 8.002, 2.315]], "N": [[5.365, 5.615, 8.466], [2.604, 4.287, 3.708], [6.784, 2.494, 9.435], [8.112, 5.48, 7.98], [4.976, 4.391, 5.246], [2.764, 6.482, 6.236], [2.372, 7.36, 3.553], [1.964, 9.856, 2.151], [10.777, 6.559, 5.858], [6.431, 10.788, 6.735], [1.638, 0.581, 10.206], [10.506, 3.894, 7.719], [5.341, 9.949, 4.155], [4.44, 7.33, 0.823], [5.911, 8.204, 8.89], [6.72, 5.09, 0.092]], "O": [[3.362, 0.471, 8.05], [7.859, 4.724, 2.696], [2.666, 9.88, 4.748], [9.518, 0.473, 0.399], [4.49, 1.699, 1.007], [10.433, 3.964, 4.533], [5.498, 7.14, 5.987], [9.435, 5.781, 10.782], [1.01, 3.004, 10.261], [1.902, 5.072, 9.126], [9.945, 8.63, 1.273], [1.612, 1.707, 4.782], [8.116, 9.875, 3.944], [8.865, 1.998, 6.558], [5.133, 4.74, 2.556], [7.097, 1.605, 4.05], [8.704, 0.111, 8.822], [3.968, 4.437, 0.115], [0.193, 9.345, 9.265], [6.436, 3.208, 7.18], [7.753, 4.401, 5.168], [5.15, 7.338, 3.45], [7.09, 7.768, 0.446], [10.293, 0.384, 5.42], [4.043, 2.766, 8.809], [3.633, 9.776, 10.317], [0.102, 8.971, 3.984], [10.315, 3.41, 1.536], [7.693, 7.199, 3.139], [1.892, 4.943, 1.261], [7.229, 2.261, 1.405], [1.95, 1.93, 1.817], [4.693, 10.152, 1.645], [9.206, 3.018, 10.052], [4.496, 1.611, 6.11], [6.17, 10.832, 9.554], [7.991, 6.918, 5.644], [2.836, 7.596, 9.103], [8.808, 9.297, 6.765], [10.826, 6.527, 8.628], [4.621, 2.294, 3.44], [1.156, 7.318, 0.38], [7.179, 10.534, 1.224], [1.016, 9.307, 6.933], [0.604, 1.227, 7.623], [3.721, 9.108, 7.157], [10.48, 0.631, 2.621], [1.993, 3.447, 6.685], [10.598, 6.206, 2.886], [8.614, 8.05, 9.052]], "Zr": [[2.338, 9.679, 8.797], [2.864, 6.227, 10.759], [6.425, 5.266, 6.554], [10.762, 4.558, 9.693], [1.251, 5.359, 7.205], [0.676, 4.44, 2.821], [5.832, 0.82, 2.427], [10.878, 2.507, 6.014], [7.706, 1.014, 10.503], [6.702, 8.259, 4.516], [3.749, 8.964, 3.075], [9.043, 5.767, 4.243], [10.364, 10.47, 7.61], [6.209, 6.409, 1.732], [6.365, 3.606, 3.863], [10.292, 7.768, 10.295], [9.327, 7.103, 7.215], [1.404, 7.965, 5.443], [3.528, 3.471, 1.855], [4.341, 10.523, 5.883], [3.317, 2.948, 5.161], [8.365, 3.314, 8.06], [2.094, 2.074, 8.775], [5.447, 8.968, 10.854], [8.296, 3.977, 0.854], [8.028, 0.439, 5.411], [9.048, 10.182, 2.092], [3.78, 5.961, 4.395]]}}, "run_times": ["melt and quench on the learned potential PET-MAD-S 1.6 (with VASP's single points, to correct its pressure), 6 runs (95 to 103 atoms): 5,321 to 11,198 s each on 4 vCPUs (AMD EPYC).", "r²SCAN+rVV10 relaxation in VASP, 6 runs (95 to 103 atoms): 570 to 773 s each on 16 vCPUs (AMD EPYC).", "r²SCAN response to a field in VASP, 4 runs (103 atoms): 1,091 to 2,856 s each on 16 vCPUs (AMD EPYC, Intel Xeon).", "r²SCAN+rVV10 force constants in VASP, 4 runs (103 atoms): 451 to 1,231 s each on 16 vCPUs (AMD EPYC, Intel Xeon).", "r²SCAN+rVV10 elastic constants in VASP, 6 runs (95 to 103 atoms): 957 to 1,666 s each on 16 vCPUs (AMD EPYC, Intel Xeon).", "HSE06 levels in VASP, 4 runs (103 atoms): 175 to 405 s each on 16 vCPUs (AMD EPYC, Intel Xeon).", "r²SCAN optical spectrum in VASP, 4 runs (103 atoms): 947 to 1,400 s each on 16 vCPUs (AMD EPYC, Intel Xeon)."]}